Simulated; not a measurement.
{"formula": "YNi2Sn2", "space_group": "C2/m", "property": "orbital make-up of the electronic states", "method": {"name": "r²SCAN, with Löwdin's projections of the states", "program": "our DFT code", "known_error": "In our tests on 61 crystals, our DFT code and VASP agreed within 0.05 eV on a centre and 1 point on a share nine times in ten, but another choice of orbitals often changes a share by 10 to 60% of itself, and typically moves a centre by 0.1 eV, or by 0.3 for an early metal's d and 0.7 for a metal's p."}, "notes": ["Our DFT code projects the states on free atoms' orbitals, made orthogonal by Löwdin's method, and our own script averages over energy, so counts and shares are approximate.", "A shell's centre is the mean energy of the middle 80% of its filled states, over all its element's atoms, and its marks are the means around their 10% and 90% points. Its count includes its share of the bonds, so a formally empty shell has one too.", "Energies are from the Fermi level, and states are counted down to −12 eV, or −17 for Y 4d, Sn 5s and Sn 5p. A shell may have gaps between its marks, so its centre is a mean and needn't be a level. Weight in a distant band can pull a mark far out, and the centre too.", "Densities of states are of both spins, and are converged to about 5%, except beside narrow peaks and in dips. Those at the Fermi level are averaged over about 0.1 eV, so beside a steep edge they take in its tail.", "The rest of the states lies in shells that aren't named, such as most elements' outer s, or in no orbital, as between the atoms. Most metals' empty p shells aren't projected on, so their neighbours' counts and shares take in part of that weight.", "The d shell of Y is wide enough to take in part of the neighbours' states, so its weight in the filled states and at the Fermi level can be too high.", "These states are calculated without spin–orbit coupling, which would split Sn 5p."], "structure": {"cell": {"a": 10.352, "b": 4.139, "c": 4.76, "beta": 107.93}, "sites": [["Y", "2a", 0, 0, 0], ["Ni", "4i", 0.2635, 0, 0.8599], ["Sn", "4i", 0.352, 0, 0.4172]], "relaxed_in": "r²SCAN", "starting_structure": "a calculated one from the Alexandria database"}, "values": {"filled_shells": {"Y 4d": {"electrons_per_atom": 2.0, "centre_eV": -2.42, "lower_mark_eV": -6.9, "upper_mark_eV": -0.3}, "Ni 3d": {"electrons_per_atom": 8.9, "centre_eV": -1.81, "lower_mark_eV": -3.1, "upper_mark_eV": -0.7}, "Sn 5s": {"electrons_per_atom": 1.4, "centre_eV": -7.89, "lower_mark_eV": -10.0, "upper_mark_eV": -3.2}, "Sn 5p": {"electrons_per_atom": 3.0, "centre_eV": -3.25, "lower_mark_eV": -6.6, "upper_mark_eV": -0.7}}, "states_at_the_fermi_level_per_eV_per_atom": 0.64, "mean_states_per_eV_per_atom_in_ranges_from_the_fermi_level": {"−1.5 to 0 eV": 1.17, "−0.3 to 0 eV": 0.75, "0 to 0.3 eV": 0.56, "0 to 1.5 eV": 0.36}, "shares_at_the_fermi_level_percent": {"Ni 3d": 41, "Sn 5p": 26, "Y 4d": 23, "Sn 5s": 3, "the rest": 8}, "states_at_the_fermi_level_per_eV_per_atom_of_its_element": {"Y 4d": 0.73, "Ni 3d": 0.67, "Sn 5s": 0.045, "Sn 5p": 0.41}}, "ground_state": {"method": "r²SCAN", "program": "our DFT code", "energy_above_hull_meV_per_atom": 43, "magnetic_order": "none"}, "notes_on_the_results": {"notes": ["Within 1.5 eV of the Fermi level the density of states, per eV and atom and averaged over about 0.1 eV, is highest (2.02) at −1.25 eV. It stays above half of that from −2.88 to −1.07 eV, which reaches beyond those 1.5 eV. Within 1.5 eV of the Fermi level it is lowest (0.19) at the upper end of that range.", "The remaining notes are on the crystal's structure and ground state.", "Another structure of this formula, one built by analogy in space group P4/nmm, lies 29 meV per atom below the crystal."]}, "run_times": {"this_property": ["Our DFT code, r²SCAN single point with density of states (5 atoms, 648 k-points, 4,335-point k-mesh for the density of states): 36 s on 16 vCPUs (Intel Xeon)."]}}